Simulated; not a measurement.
{"formula": "ScCoAs", "space_group": "Pnma", "property": "orbital make-up of the electronic states", "method": {"name": "r²SCAN, with Löwdin's projections of the states", "program": "our DFT code", "known_error": "In our tests on 61 crystals, our DFT code and VASP agreed within 0.05 eV on a centre and 1 point on a share nine times in ten, but another choice of orbitals often changes a share by 10 to 60% of itself, and typically moves a centre by 0.1 eV, or by 0.3 for an early metal's d and 0.7 for a metal's p."}, "notes": ["Our DFT code projects the states on free atoms' orbitals, made orthogonal by Löwdin's method, and our own script averages over energy, so counts and shares are approximate.", "A shell's centre is the mean energy of the middle 80% of its filled states, over all its element's atoms, and its marks are the means around their 10% and 90% points. Its count includes its share of the bonds, so a formally empty shell has one too.", "Energies are from the Fermi level, and states are counted down to −12 eV, or −17 for Sc 3d, As 4s and As 4p. A shell may have gaps between its marks, so its centre is a mean and needn't be a level. Weight in a distant band can pull a mark far out, and the centre too.", "Densities of states are of both spins, and are converged to about 5%, except beside narrow peaks and in dips. Those at the Fermi level are averaged over about 0.1 eV, so beside a steep edge they take in its tail.", "The rest of the states lies in shells that aren't named, such as most elements' outer s, or in no orbital, as between the atoms. Most metals' empty p shells aren't projected on, so their neighbours' counts and shares take in part of that weight.", "The d shell of Sc is wide enough to take in part of the neighbours' states, so its weight in the filled states and at the Fermi level can be too high.", "The remaining notes are on the crystal's structure and ground state.", "r²SCAN puts the magnetic metals Cr, Fe and Co too low in energy beside many of their compounds, so one that has been made can seem unstable, most of all where that element is among its competing phases.", "r²SCAN can give a metal moments that are too large, or that the real one lacks, and can choose the wrong order."], "structure": {"cell": {"a": 6.449, "b": 3.944, "c": 7.106}, "sites": [["Sc", "4c", 0.0086, 0.25, 0.1933], ["Co", "4c", 0.1499, 0.25, 0.5611], ["As", "4c", 0.2764, 0.25, 0.8862]], "relaxed_in": "r²SCAN", "starting_structure": "a calculated one from the Open Quantum Materials Database"}, "values": {"filled_shells": {"Sc 3d": {"electrons_per_atom": 2.0, "centre_eV": -2.55, "lower_mark_eV": -7.5, "upper_mark_eV": -0.6}, "Co 3d": {"electrons_per_atom": 7.9, "centre_eV": -2.0, "lower_mark_eV": -4.1, "upper_mark_eV": -0.8}, "As 4s": {"electrons_per_atom": 1.5, "centre_eV": -12.28, "lower_mark_eV": -13.0, "upper_mark_eV": -10.0}, "As 4p": {"electrons_per_atom": 4.0, "centre_eV": -4.5, "lower_mark_eV": -6.3, "upper_mark_eV": -2.0}}, "states_at_the_fermi_level_per_eV_per_atom": 0.19, "mean_states_per_eV_per_atom_in_ranges_from_the_fermi_level": {"−1.5 to 0 eV": 0.91, "−0.3 to 0 eV": 0.18, "0 to 0.3 eV": 0.35, "0 to 1.5 eV": 0.56}, "shares_at_the_fermi_level_percent": {"Co 3d": 50, "Sc 3d": 36, "As 4p": 9, "the rest": 5}, "states_at_the_fermi_level_per_eV_per_atom_of_its_element": {"Sc 3d": 0.2, "Co 3d": 0.29, "As 4s": 0.003, "As 4p": 0.052}}, "ground_state": {"method": "r²SCAN", "program": "our DFT code", "energy_above_hull_meV_per_atom": 133, "magnetic_order": "ferromagnetic"}, "notes_on_the_results": {"notes": ["Within 1.5 eV of the Fermi level the density of states, per eV and atom and averaged over about 0.1 eV, is highest (1.56) at the lower end of that range. Within 1.5 eV of the Fermi level it is lowest (0.16) at −0.05 eV."]}, "run_times": {"this_property": ["Our DFT code, r²SCAN single point with density of states (12 atoms, 270 k-points, 1,700-point k-mesh for the density of states, spin-polarised): 83 s on 16 vCPUs (AMD EPYC)."]}}